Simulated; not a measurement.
{"formula": "Fr2PuI6", "space_group": "Fm-3m", "property": "Bader charges", "method": {"name": "r²SCAN+U (U = 1 eV on Pu), with Bader's analysis of the density", "program": "our DFT code", "known_error": "In our tests on over 100 crystals, our DFT code's and VASP's mean charges of an element differed by 0.01 e in the median, and by about 0.3 e at most, in perchlorates, where our DFT code's match a calculation with all the electrons."}, "notes": ["A Bader charge is not an oxidation state: in a salt it's usually smaller, and in an alloy it also counts how the atoms share the space.", "Our own script averages the atoms' charges, and gives any maximum of the density on a bond between two like atoms of a non-metal or metalloid to those atoms.", "The values leave out spin–orbit coupling.", "The remaining notes are on the crystal's structure and ground state.", "Nearly all the compounds of Fr from which the hull is built are copies of like elements' compounds, so a missing competing phase is likelier than usual.", "An order of f orbitals can distort a crystal far more here than it really does.", "r²SCAN+U can choose the wrong magnetic order, or give one to a crystal that really has none."], "caution": "The crystal's structure or ground state is in some doubt; see the notes after the results.", "values": {"mean_charges_e": {"Fr": 0.86, "Pu": 1.86, "I": -0.6}, "mean_basin_volumes_Å3": {"Fr": 47.9, "Pu": 20.9, "I": 53.6}}, "structure": {"cell": {"a": 12.089}, "sites": [["Fr", "8c", 0.25, 0.25, 0.25], ["Pu", "4a", 0, 0, 0], ["I", "24e", 0.2484, 0, 0]], "relaxed_in": "r²SCAN+U (U = 1 eV on Pu)", "starting_structure": "a guess, made by putting other elements into another crystal's structure, with its cell estimated from like compounds, by learned potentials and a fit to DFT's volumes"}, "ground_state": {"method": "r²SCAN+U", "program": "our DFT code", "energy_above_hull_meV_per_atom": 0, "magnetic_order": "antiferromagnetic"}, "notes_on_the_results": {"notes": ["The remaining notes are on the crystal's structure and ground state.", "The ground state's moments on plutonium are the spins alone, without the orbital moments that spin–orbit coupling brings. The real moments on plutonium, and their order, may be quite different, or they may vanish.", "An order of the f orbitals strains the crystal by up to 1.3% and shifts atoms by up to 0.02 Å, which is averaged out in the structure that is given.", "The ground state's band edges weren't searched for again with spin–orbit coupling, so its gap with that may be too wide."]}, "run_times": {"this_property": ["Our DFT code, r²SCAN+U single point with Bader charges (18 atoms, 64 k-points, spin-polarised): 1.8 min on 16 vCPUs (Intel Xeon)."]}}